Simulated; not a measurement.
{"formula": "Sr2CuF7", "space_group": "C2/c", "property": "lattice thermal conductivity", "of": {"temperature_K": 300}, "method": {"name": "harmonic phonons by finite displacements in r²SCAN", "program": "Our DFT code for the forces and phonopy 4.13 for the interpolation, with our own scripts for the force constants and sums", "known_error": "In our tests of r²SCAN, 11 of 136 crystals with a measured structure had an imaginary mode, and in 7 crystals whose lowest mode was at 20i to 73i cm⁻¹, VASP's lay within 9 cm⁻¹ of it."}, "notes": ["Wavevectors q are in the reciprocal axes of the conventional cell.", "The remaining notes are on the crystal's structure and ground state.", "In our tests on oxides and fluorides of Cu or Ag that is beyond divalent, the gap in r²SCAN was typically 45 to 65% narrower than HSE06's, which may itself be too wide."], "caution": "Some of these results are doubtful; see the notes after them.", "values": {"conductivity_W_per_m_K": null}, "structure": {"cell": {"a": 12.108, "b": 8.027, "c": 6.413, "beta": 103.98}, "sites": [["Sr", "8f", 0.1633, 0.1568, 0.2419], ["Cu", "4e", 0, 0.7117, 0.25], ["F", "4e", 0, 0.9851, 0.25], ["F", "8f", 0.0259, 0.3001, 0.4893], ["F", "8f", 0.1463, 0.2928, 0.8744], ["F", "8f", 0.2399, 0.0878, 0.6085]], "relaxed_in": "r²SCAN", "starting_structure": "a calculated one from the Alexandria database"}, "ground_state": {"method": "r²SCAN", "program": "our DFT code", "energy_above_hull_meV_per_atom": 77, "magnetic_order": "none"}, "notes_on_the_results": {"notes": ["No conductivity was calculated, since the Boltzmann equation needs every phonon to be real.", "There are imaginary modes at 2 of the 6 wavevectors that were calculated. The lowest calculated mode is 15i cm⁻¹ at the zone-boundary point q = (1, 0, 0). It has 57% of its kinetic energy on F and 34% on Sr. F moves furthest. So the crystal would probably distort at 0 K, unless zero-point motion prevents it. Heat can make such a structure stable, which harmonic phonons can't show.", "The remaining notes are on the crystal's structure and ground state.", "The crystal's relaxation moved far from the starting structure."]}, "run_times": {"this_property": ["Our DFT code, r²SCAN single point, 139 runs: from 26 s (20 atoms, 192 k-points) to 3.3 min (40 atoms, 96 k-points) on 16 vCPUs (Intel Xeon), summing to 3.4 h.", "Our DFT code, r²SCAN DFPT permittivity and Born charges with their ground state (20 atoms, 72 k-points, further k-points of its own for the field's response): 34 s on 16 vCPUs (Intel Xeon).", "phonopy, phonon spectrum and thermal properties from given force constants (20 atoms): 6 s on 4 vCPUs (AMD EPYC).", "phonopy, phonon density of states from given force constants (20 atoms): 3 s on 4 vCPUs (AMD EPYC).", "Together these used 54 vCPU-hours."]}}